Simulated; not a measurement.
{"formula": "RbNaMgCl4", "space_group": "P2_1/m", "property": "effective masses", "method": {"name": "r²SCAN+rVV10 without spin–orbit coupling or phonons, as the bare bands' conductivity masses, averaged over each edge's carriers at 300 K", "program": "The DFT code and BoltzTraP2 26.3.1", "known_error": "In our tests against HSE06 with spin–orbit coupling, r²SCAN's mean masses were 8% off for the electrons of 12 semiconductors and 13% off for the holes of nine, which were mostly too light."}, "notes": ["A carrier's mass is the harmonic mean over directions.", "The distance to the next band is the least at one k-point, among the states within 0.1 eV of the edge.", "Values are capped at 50 mₑ. A heavier mass is only rough, and the interpolation's noise can make it far too light.", "Coordinates of k are in the reciprocal axes of the conventional cell.", "The remaining notes are on the crystal's structure and ground state.", "The gap of a halide in r²SCAN+rVV10 is typically 25 to 35% too narrow, by our tests."], "structure": {"cell": {"a": 6.78, "b": 6.941, "c": 8.651, "beta": 107.24}, "sites": [["Rb", "2e", 0.2562, 0.25, 0.4467], ["Na", "2e", 0.2865, 0.25, 0.9474], ["Mg", "2e", 0.7383, 0.25, 0.8323], ["Cl", "2e", 0.9197, 0.25, 0.6436], ["Cl", "2e", 0.9682, 0.25, 0.0877], ["Cl", "4f", 0.5004, 0.4981, 0.2154]], "relaxed_in": "r²SCAN+rVV10", "starting_structure": "a calculated one from the Alexandria database"}, "values": {"electron_mass_mₑ": 0.43, "electron_masses_by_direction_mₑ": {"at 5° from the normal to the ab plane": 0.42, "at 5° from a": 0.43, "along b": 0.44}, "electron_density_of_states_mass_mₑ": 0.43, "effective_density_of_conduction_states_at_300_K_per_cm3": 7e+18, "conduction_bottom_at": "Γ", "distance_to_the_next_conduction_band_eV": 1.65, "hole_mass_mₑ": 2.1, "hole_masses_by_direction_mₑ": {"along b": 0.73, "at 8° from the normal to the bc plane": 36, "at 8° from c": "over 50"}, "hole_density_of_states_mass_mₑ": 6.8, "effective_density_of_valence_states_at_300_K_per_cm3": 4.4e+20, "valence_top_at": "zone-boundary point k = (0.5, 0, −0.5)", "distance_to_the_next_valence_band_eV": 0.0}, "ground_state": {"method": "r²SCAN+rVV10", "program": "dft", "energy_above_hull_meV_per_atom": 82, "magnetic_order": "none"}, "notes_on_the_results": {"notes": ["Holes, whose edge lies at the zone-boundary point k = (0.5, 0, −0.5): 0.73 mₑ along b, 36.2 at 8° from the normal to the bc plane and 120 at 8° from c, with a harmonic mean of 2.13. Their density-of-states mass, with all bands and valleys, is 6.77 mₑ. At the edge's own wavevector, the next band lies 0.13 eV lower. Among the states within 0.1 eV of the edge, that vertical distance falls to zero."]}, "run_times": {"this_property": ["r²SCAN+rVV10 single point with band energies, 5 runs (14 atoms, 24 k-points): from 7 s (bands at 48 k-points) to 45 s (bands at 320 k-points) on 16 vCPUs (Intel Xeon), summing to 1.8 min.", "BoltzTraP2, band interpolation and Boltzmann transport (14 atoms, 7 bands, 501 irreducible k-points): 5 s on 4 vCPUs (Intel Xeon).", "Together these used 29 vCPU-minutes."]}}